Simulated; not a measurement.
{"formula": "K2AgCdBr5", "space_group": "Cmc2_1", "property": "spin–orbit splittings at the band edges", "method": {"name": "r²SCAN with spin–orbit coupling", "program": "dft", "known_error": "In our tests on 11 semiconductors with no atom heavier than tellurium, r²SCAN's split-off energies were typically 5% under the measured ones (in Carrier and Wei, arXiv:cond-mat/0403409), while its gaps are usually too narrow, and its spin splittings have had only one test against measurement (Sakano et al., arXiv:1205.3005)."}, "notes": ["The bands, and so the gap, were made self-consistent with spin–orbit coupling, with no atom moved.", "The remaining notes are on the crystal's structure and ground state.", "r²SCAN+rVV10 puts Cu's and Ag's filled d levels too high, so such a compound's gap is typically 1 to 2 eV too narrow, and can close."], "caution": "The crystal's structure or ground state is in some doubt; see the notes after the results.", "structure": {"cell": {"a": 4.332, "b": 19.414, "c": 12.647}, "sites": [["K", "4a", 0, 0.109, 0], ["K", "4a", 0, 0.13, 0.3736], ["Ag", "4a", 0, 0.2292, 0.7028], ["Cd", "4a", 0, 0.4091, 0.1592], ["Br", "4a", 0, 0.033, 0.7432], ["Br", "4a", 0, 0.3114, 0.3328], ["Br", "4a", 0, 0.2925, 0.0431], ["Br", "4a", 0, 0.3648, 0.6874], ["Br", "4a", 0, 0.4808, 0.9782]], "relaxed_in": "r²SCAN+rVV10", "starting_structure": "a calculated one from the Alexandria database"}, "values": {"r²SCAN_gap_without_the_coupling_eV": 2.65, "r²SCAN_gap_with_the_coupling_eV": 2.63, "valence_top_at": "Γ", "conduction_bottom_at": "Γ", "valence_spin_splitting_meV": 2, "valence_spin_splitting_coefficient_α_eV_Å": "under 0.05", "conduction_spin_splitting_meV": 0, "conduction_spin_splitting_coefficient_α_eV_Å": "under 0.05"}, "ground_state": {"method": "r²SCAN+rVV10", "program": "dft", "energy_above_hull_meV_per_atom": 26, "magnetic_order": "none"}, "notes_on_the_results": {"notes": ["Without the coupling, neither edge is a threefold level that lies clear of the other bands, so no split-off energy is given.", "Spins at the valence edge: the band's two branches lie 2.3 meV apart. The edge lies 0.108 Å⁻¹ from Γ, where time reversal makes them meet, and under 1 meV higher than the band there. Near Γ they have no splitting that is linear in k, or one with a coefficient under 0.05 eV Å. The fit gives about 0.032, which is too small to be resolved here.", "Spins at the conduction edge: the band's two branches lie within 1 meV of each other. Near Γ they have no splitting that is linear in k, or one with a coefficient under 0.05 eV Å. The fit gives about 0.042, which is too small to be resolved here.", "The remaining notes are on the crystal's structure and ground state.", "The crystal's relaxation moved far from the starting structure."]}, "run_times": {"this_property": ["r²SCAN single point, 2 runs (18 atoms): 21 s (20 k-points) and 61 s (80 k-points) on 4 vCPUs (Intel Xeon).", "r²SCAN single point with band energies (18 atoms, 20 k-points, bands at 48 k-points): 24 s on 16 vCPUs (Intel Xeon).", "r²SCAN single point with band energies (18 atoms, 20 k-points, bands at 4 k-points): 20 s on 4 vCPUs (Intel Xeon).", "r²SCAN+SOC single point with band energies (18 atoms, 20 k-points, with a search for the band edges over many further k-points): 2.8 min on 16 vCPUs (Intel Xeon).", "Together these used 58 vCPU-minutes."]}}